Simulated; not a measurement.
{"formula": "BaCa2MgCu", "space_group": "P4/mmm", "property": "orbital make-up of the electronic states", "method": {"name": "r²SCAN, with Löwdin's projections of the states", "program": "our DFT code", "known_error": "In our tests on 61 crystals, our DFT code and VASP agreed within 0.05 eV on a centre and 1 point on a share nine times in ten, but another choice of orbitals often changes a share by 10 to 60% of itself, and typically moves a centre by 0.1 eV, or by 0.3 for an early metal's d and 0.7 for a metal's p."}, "notes": ["Our DFT code projects the states on free atoms' orbitals, made orthogonal by Löwdin's method, and our own script averages over energy, so counts and shares are approximate.", "A shell's centre is the mean energy of the middle 80% of its filled states, over all its element's atoms, and its marks are the means around their 10% and 90% points. Its count includes its share of the bonds, so a formally empty shell has one too.", "Energies are from the Fermi level, and states are counted down to −12 eV, or −17 for Ba 5p. A shell may have gaps between its marks, so its centre is a mean and needn't be a level. Weight in a distant band can pull a mark far out, and the centre too.", "Densities of states are of both spins, and are converged to about 5%, except beside narrow peaks and in dips. Those at the Fermi level are averaged over about 0.1 eV, so beside a steep edge they take in its tail.", "The rest of the states lies in shells that aren't named, such as most elements' outer s, or in no orbital, as between the atoms. Most metals' empty p shells aren't projected on, so their neighbours' counts and shares take in part of that weight.", "The empty d shells of Ba and Ca are projected on for the shares, and not for the counts.", "The d shells of Ba and Ca are wide enough to take in part of the neighbours' states, so their weight at the Fermi level can be too high.", "These states are calculated without spin–orbit coupling, which would split Ba 5p.", "The remaining notes are on the crystal's structure and ground state.", "r²SCAN can give a metal moments that are too large, or that the real one lacks, and can choose the wrong order."], "caution": "The crystal's structure or ground state is in some doubt; see the notes after the results.", "values": {"filled_shells": {"Ba 5p": {"electrons_per_atom": 6.0, "centre_eV": -14.56, "lower_mark_eV": -14.6, "upper_mark_eV": -14.5}, "Cu 3d": {"electrons_per_atom": 9.9, "centre_eV": -3.18, "lower_mark_eV": -3.3, "upper_mark_eV": -3.1}}, "states_at_the_fermi_level_per_eV_per_atom": 0.72, "mean_states_per_eV_per_atom_in_ranges_from_the_fermi_level": {"−1.5 to 0 eV": 0.62, "−0.3 to 0 eV": 0.63, "0 to 0.3 eV": 0.77, "0 to 1.5 eV": 0.97}, "shares_at_the_fermi_level_percent": {"Ba 5d": 38, "Ca 3d": 25, "Cu 3d": 1, "the rest": 36}, "states_at_the_fermi_level_per_eV_per_atom_of_its_element": {"Ba 5d": 1.38, "Ca 3d": 0.45, "Cu 3d": 0.048}}, "structure": {"cell": {"a": 5.678, "c": 5.324}, "sites": [["Ba", "1a", 0, 0, 0], ["Ca", "2e", 0, 0.5, 0.5], ["Mg", "1c", 0.5, 0.5, 0], ["Cu", "1d", 0.5, 0.5, 0.5]], "relaxed_in": "r²SCAN", "starting_structure": "a calculated one from the Alexandria database"}, "ground_state": {"method": "r²SCAN", "program": "our DFT code", "energy_above_hull_meV_per_atom": 93, "magnetic_order": "ferromagnetic", "kind_of_order_is_decided_in_this_method": false}, "notes_on_the_results": {"notes": ["Within 1.5 eV of the Fermi level the density of states, per eV and atom and averaged over about 0.1 eV, is highest (1.22) at +0.80 eV. Within 1.5 eV of the Fermi level it is lowest (0.53) at the lower end of that range.", "The remaining notes are on the crystal's structure and ground state.", "The magnetic order is undecided, since the lowest states are too close to rank with confidence."]}, "run_times": {"this_property": ["Our DFT code, r²SCAN single point with density of states, 8 runs (5 atoms, 1,872-point k-mesh for the density of states, spin-polarised): from 19 s (252 k-points) to 3.7 min (10×10×10 k-mesh) on 16 vCPUs, summing to 12 min.", "Of these, the runs added for the analysis of the shells (methods run: r²SCAN) used 89 vCPU-minutes.", "Of these, the runs added for the analysis of the Fermi level (methods run: r²SCAN) used 1.7 vCPU-hours.", "A calculation may also rest on runs that weren't added for it."]}}